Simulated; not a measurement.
{"film": "amorphous In–Ga–Zn oxide (In:Ga:Zn = 3:1:2)", "defect": "one N in place of an O", "series": "N atoms in place of O in amorphous In–Ga–Zn oxide (In:Ga:Zn = 3:1:2), from site to site", "method": "Plane-wave PAW DFT in our DFT code, at the one k-point (¼, ¼, ¼) and at the film's own fixed lattice. r²SCAN found the structures, with the middle of a smooth cutoff at 330 eV in the searches and then at 540 eV. HSE06, DD-PBE0 and HISS are single points at those structures, at 510 eV. DD-PBE0 has 1/ε∞ = 0.26 of exact exchange, by the film's calculated ε∞, and HISS is a double range-separated hybrid. An even number of electrons was relaxed without spin, and then tested for a lower magnetic state in r²SCAN, but not in the hybrids. \"HSE06, relaxed\" is no single point, but has each structure converged again in HSE06. At each charge DFT relaxed starting structures about the site. Where a first round of those gave a form of the wanted sort, with an even number of electrons, a learned potential proposed more. The lowest form of that sort was taken, which needn't be the lowest in the cell. Where hops were searched, it then settled, step by step, into any lower minimum that it reaches with its charge kept, either over less than 0.2 eV or, if that minimum is no hop away, by a way no higher than its lowest hop. The film wasn't annealed about it. At −1 it's the ion N³⁻ at the chosen O's site, or within 2.5 Å of it. At 0 that N has one hole, and at +1 it's bonded to a neighbouring O, wherever the two then lie. A lone N with two holes, or one that is bonded to several O, wasn't searched. A single hole counts as trapped if two atoms have at least 0.45 of its spin in r²SCAN, by Hirshfeld's moments. r²SCAN tends to spread a hole, and to distort the film too little about it. It may find none where a hybrid would, and the hybrids' single points may bind one too weakly. That, or a missed form, would make the correlation energy U too low. A formation energy has the Fermi level at the same method's conduction edge, counts N from ½N₂ and O from ½O₂ at rest, and has Kumagai and Oba's correction for a charge's images. A level (q/q′) is the Fermi level at which those charges' lowest forms tie. Unless they say otherwise, levels are counted from the same method's conduction edge in the perfect cell, with its atoms at rest, so a positive one is in the band. The valence edge is that cell's highest filled level, and a level under it means that the holes would rather be in the band. Two charges' forms may lie at different places, and what is calculated from both then includes the energy of that move. The edges are from a 2×2×2 mesh through Γ. Electrons that spread over more than a quarter of the atoms are the band's, and give no value. Atoms' charges and spins, lengths and harmonic wavenumbers are r²SCAN's, the last with all but the defect's own atoms held. A free energy adds the ideal gases, those atoms' modes and an O₂'s spin states, less the chosen O's three modes for each O of the film that those atoms include or replace, and no other change in the film's vibrations or edges. To see whether the glass itself had relaxed, each of r²SCAN's forms was undone and relaxed, which can miss a gain. A form one hop away wasn't, and may include one. It's the end of a hop that was recorded, and others may end lower. In, Ga and Zn count as bonded to O, F or N within 2.65, 2.35 and 2.5 Å, and to Cl within 0.35 more. Two anions are bonded within 2.1 Å, or 2.3 with Cl. A metal's count of O leaves out an added O₂. Its bond to O is broken or made if it passes that length by 0.15 Å on both sides. Coordinates are in Å from the middle of the defect's anions, or from the O that has most of a lone hole, as are a form's distances to the chosen site and to other forms. The film's change leaves out any atom that is added or taken out, with its bonds.", "film's_making": "The film is modelled by 7 cubic, periodic and stoichiometric cells of 168 atoms, with no surface and no hydrogen of their own. A learned potential cooled each from a melt, at 10 K/ps from 1,900 to 700 K, at no pressure. 1 more of this film's cells was dropped for beginning to crystallise. r²SCAN relaxed the cells to zero pressure, though a cube keeps a shear stress of about 1 GPa, and aged them: it put a vacancy (neutral, and +2) or a proton at each O, or a hydride beside each metal atom, relaxed, undid that and relaxed again, and kept any form that was over 0.04 eV lower with no O–O or metal–metal bond. A wider search can still find lower ones. A sputtered or ALD film isn't made so, and its structure may differ.", "known_errors": "At 30 sites of ten such defects in three compositions, r²SCAN's search was repeated with up to twice the starts and other random shakes. Of their 55 forms, 51 kept their energy within 0.05 eV. The other four differed by 0.3 to 0.5 eV (20 to 35% of r²SCAN's mean gap), two each way, so a search can miss a lower form. In cells four times as large, relaxed again in r²SCAN at the lower cutoff and with no new search, 55 formation energies moved by 0.13 eV, and 39 levels by 0.12 (root mean squares; both about 9% of that gap). Those of charged added O, of two holes and of two trapped electrons moved by up to 0.5. At the same structures, 16 r²SCAN levels differed in VASP by 0.04 eV, and 47 formation energies by 0.08 (root mean squares; 3 and 6% of that gap). From each method's conduction edge, 27 two-electron levels of added O, and of N, F or Cl in an O's place, lay on average 0.60 eV higher in r²SCAN than in the RPA with G₀W₀'s edge, and 0.42 higher in HSE06 (20 and 14% of G₀W₀'s gap). DD-PBE0's and HISS's differed from the RPA's by 2 and 4% of it (root mean squares).", "lab_check": "No energy or level of this defect in an amorphous film was compared with a measurement, so those and their trends with composition are unchecked. In crystals, the enthalpies of making Zn₃N₂, GaN and InN from their metals' oxides and N₂, with O₂ given off, were compared with measured ones, at 298 K and with r²SCAN's harmonic modes. HSE06's were 8% too low (0.39 eV for each N; a root mean square), which misses our bar of 0.2 eV, DD-PBE0's 8%, r²SCAN's 6% and HISS's 3%. HSE06's changes between metals were off by 22% of the measured changes, within our bar of 50%. In crystalline ZnO, the (0/−1) level's depth under the conduction edge was compared with a measured optical threshold. HSE06's was 45% too shallow (0.95 eV), which misses our bar of 0.3 eV, r²SCAN's 72%, DD-PBE0's 30% and HISS's 27%, though a threshold can overstate a level's depth. There HSE06 puts most of the neutral form's hole on N, as is observed. The level's change between oxides is unchecked. HSE06's gap of amorphous InGaZnO₄ is 21% under measured ones, and DD-PBE0's and HISS's are 8 to 9% over.", "cell": {"atoms": "In36 Ga12 Zn24 O96", "side_Å": 12.93, "film's_density_g/cm³": 6.19}, "site": "cell 4, site 73 (In2GaZn), an O that was chosen at random, apart from its cell's others", "that_O_in_the_perfect_film": {"its_metals_(and_how_many_O_each_has)": "Ga at 1.88 Å (4 O), Zn at 1.98 Å (4 O), In at 2.11 Å (5 O), In at 2.27 Å (6 O)", "Bader_charge_e": -1.3, "electron's_potential_energy_over_the_mean_at_O_eV": -0.87, "atoms_within_3.5_Å_of_it_xyz": "O 0.00 0.00 0.00; Ga -1.00 0.94 1.29; Zn -0.94 -1.74 -0.15; In 2.10 0.24 0.02; In -1.16 0.85 -1.76; O -2.49 1.16 0.23; O 0.03 2.42 1.46; O -2.14 -1.03 -1.64; O 0.00 -1.86 2.36; O 0.40 2.49 -1.82; O 0.06 0.00 -3.20; O 2.43 0.21 2.09; O 2.60 -1.89 -0.05; Ga 0.60 3.26 -0.13; O -1.70 0.41 2.89; O 0.12 -3.38 -0.31; O -2.56 -2.08 0.88; O 2.88 0.27 -1.92"}, "cell's_gap_eV": {"r²SCAN": 1.07, "HSE06": 2.15, "DD-PBE0": 2.94, "HISS": 3.04, "HSE06, relaxed": 2.22}, "calculated_static_permittivity_in_the_correction": 13.9, "charges": [{"charge": "+1", "starting_structures": "33, of which 1 shared their charge with a band, or had no bond to hold it", "it_is": "N bonded to an O", "bonds": ["O–N at 1.509 Å"], "its_anions": [{"atom": "O", "its_metals_(and_how_many_O_each_has)": "In at 2.19 Å (6 O), In at 2.24 Å (6 O), In at 2.52 Å (5 O)", "Bader_charge_e": -0.89}, {"atom": "N", "its_metals_(and_how_many_O_each_has)": "Ga at 1.90 Å (3 O), Zn at 1.96 Å (3 O), In at 2.19 Å (4 O)", "Bader_charge_e": -0.9}], "from_the_chosen_site_Å": 1.79, "film's_change": {"furthest_move": "O by 1.12 Å", "move_over_0.5_Å": "1 O", "bonds_broken": "3 In–O", "bonds_made": "1 In–O"}, "atoms_within_3.5_Å_xyz": "O 0.06 -0.45 0.60; N -0.06 0.45 -0.60; Zn -1.11 -0.73 -1.76; Ga -1.05 1.98 -0.05; In 1.84 1.14 -1.47; In -1.95 -0.95 1.46; In 1.62 -0.01 2.07; O -1.84 1.47 1.55; O 2.48 1.32 0.58; O -2.68 -1.06 -0.61; O 0.06 -2.34 -1.84; In 0.39 -2.94 0.33; O 2.55 -0.89 -1.54; O 2.12 -2.11 1.24; O -0.03 3.45 0.25; O -1.60 -2.95 0.91", "its_own_atoms'_wavenumbers_cm⁻¹": [800, 651, 595, 447, 344, 313], "formation_energy_eV": {"r²SCAN": 5.25, "HSE06": 5.25, "DD-PBE0": 5.61, "HISS": 5.73, "HSE06, relaxed": 5.3}, "of_which_the_images'_correction_in_r²SCAN_eV": 0.08, "to_add_for_a_free_energy_eV": {"against": "1 bar of N₂ and 0.2 bar of O₂"}}, {"charge": "0", "starting_structures": "7, of which 1 shared their charge with a band, or had no bond to hold it and 5 spread the hole over many atoms", "its_anions": [{"atom": "N", "its_metals_(and_how_many_O_each_has)": "Ga at 1.89 Å (3 O), Zn at 1.94 Å (3 O), In at 2.11 Å (4 O), In at 2.50 Å (5 O)", "Bader_charge_e": -1.21, "spin": 0.66}], "atoms_with_at_least_0.1_of_the_hole's_spin": [{"atom": "N", "its_metals_(and_how_many_O_each_has)": "Ga at 1.89 Å (3 O), Zn at 1.94 Å (3 O), In at 2.11 Å (4 O), In at 2.50 Å (5 O)", "Bader_charge_e": -1.21, "spin": 0.66, "is_the_defect's_own_atom": true}], "from_the_chosen_site_Å": 0.22, "film's_change": {"furthest_move": "O by 0.15 Å"}, "atoms_within_3.5_Å_xyz": "N 0.00 0.00 0.00; Ga -1.02 1.09 1.16; Zn -1.01 -1.60 -0.38; In 2.07 0.36 -0.14; In -1.25 1.01 -1.91; O -0.04 -1.69 2.22; O -2.47 1.34 0.03; O -0.02 2.61 1.35; O -2.26 -0.85 -1.82; O 2.42 0.36 1.95; O 2.59 -1.76 -0.20; O 0.38 2.53 -1.88; O 0.08 -3.25 -0.48; O 0.01 0.12 -3.29; O -1.78 0.61 2.75; O -2.61 -1.95 0.70; Ga 0.64 3.37 -0.25", "formation_energy_eV": {"r²SCAN": 4.76, "HSE06": 4.86, "DD-PBE0": 4.87, "HISS": 4.94, "HSE06, relaxed": 4.83}}, {"charge": "−1", "starting_structures": "25", "it_is": "a nitride ion", "its_anions": [{"atom": "N", "its_metals_(and_how_many_O_each_has)": "Ga at 1.86 Å (3 O), Zn at 1.93 Å (3 O), In at 2.07 Å (4 O), In at 2.13 Å (4 O)", "Bader_charge_e": -1.57}], "from_the_chosen_site_Å": 0.11, "film's_change": {"furthest_move": "O by 0.49 Å", "bonds_broken": "1 In–O", "bonds_made": "1 Zn–O"}, "atoms_within_3.5_Å_xyz": "N 0.00 0.00 0.00; Ga -0.90 0.90 1.36; Zn -0.87 -1.72 -0.08; In 2.07 0.11 0.06; In -0.99 0.76 -1.73; O 0.07 2.44 1.55; O -2.22 -0.99 -1.58; O -2.63 1.17 0.70; O 0.10 -1.94 2.43; O 0.51 2.56 -1.82; Ga 0.72 3.19 -0.07; O 0.12 -0.03 -3.27; O 2.52 0.17 2.13; O 2.69 -1.97 0.00; O -1.54 0.30 3.00; O -2.51 -2.13 0.92; O 0.18 -3.41 -0.26; O 2.93 0.21 -1.87", "its_own_atoms'_wavenumbers_cm⁻¹": [704, 641, 522], "formation_energy_eV": {"r²SCAN": 3.7, "HSE06": 3.44, "DD-PBE0": 3.12, "HISS": 3.2, "HSE06, relaxed": 3.4}, "of_which_the_images'_correction_in_r²SCAN_eV": 0.11, "to_add_for_a_free_energy_eV": {"against": "1 bar of N₂ and 0.2 bar of O₂", "100 °C": -0.04}}], "between_the_charges'_forms_in_r²SCAN_Å": {"+1 and 0": 1.6, "+1 and −1": 1.9, "0 and −1": 0.3}, "levels_from_the_conduction_edge_eV": {"(+1/−1)": {"r²SCAN": -0.78, "HSE06": -0.91, "DD-PBE0": -1.25, "HISS": -1.27, "HSE06, relaxed": -0.95}, "(+1/0)": {"r²SCAN": -0.49, "HSE06": -0.4, "DD-PBE0": -0.74, "HISS": -0.79, "HSE06, relaxed": -0.47}, "(0/−1)": {"r²SCAN": -1.06, "HSE06": -1.41, "DD-PBE0": -1.75, "HISS": -1.75, "HSE06, relaxed": -1.43}}, "those_levels_over_the_valence_edge_eV": {"(+1/−1)": {"r²SCAN": 0.3, "HSE06": 1.25, "DD-PBE0": 1.69, "HISS": 1.78, "HSE06, relaxed": 1.27}, "(+1/0)": {"r²SCAN": 0.58, "HSE06": 1.75, "DD-PBE0": 2.19, "HISS": 2.26, "HSE06, relaxed": 1.75}, "(0/−1)": {"r²SCAN": 0.01, "HSE06": 0.74, "DD-PBE0": 1.19, "HISS": 1.3, "HSE06, relaxed": 0.79}}, "correlation_energy_U,_the_second_electron's_level_less_the_first's_eV": {"r²SCAN": -0.57, "HSE06": -1.01, "DD-PBE0": -1.01, "HISS": -0.96, "HSE06, relaxed": -0.96}, "stablest_of_these_charges_at_the_conduction_edge,_before_any_hop": {"r²SCAN": "−1", "HSE06": "−1", "DD-PBE0": "−1", "HISS": "−1", "HSE06, relaxed": "−1"}, "those_methods_agree_on_it": true, "notes": ["At charge 0, r²SCAN's search also reached a form that is 0.15 eV lower, but isn't counted, as it spreads its hole over many atoms."], "note_on_the_runs": "A run of rough relaxations has up to four, with the time of all and the steps of the longest.", "run_times": ["rough r²SCAN relaxations of a search, in our DFT code, 26 runs (168 atoms): 81 to 1,312 s each on 4 vCPUs (AMD EPYC, Intel Xeon).", "relaxations with a learned potential, and not DFT, 2 runs (168 atoms): 8 to 9 s each on one shared H100.", "r²SCAN relaxation and single point, in our DFT code, 4 runs (168 atoms): 282 to 426 s each on 8 vCPUs (AMD EPYC, Intel Xeon).", "single points in HSE06, DD-PBE0, HISS, with the search for lower states, in our DFT code, 3 runs (168 atoms): 44 to 93 s each on one H100.", "HSE06 relaxation and single point, in our DFT code, 3 runs (168 atoms): 25 to 43 s each on one H100.", "r²SCAN force constants by finite differences, in our DFT code, 3 runs (168 atoms): 204 to 769 s each on 8 vCPUs (AMD EPYC, Intel Xeon).", "the molecule N₂ in each method, with its modes, in our DFT code (2 atoms): 130 s on 8 vCPUs (AMD EPYC).", "the molecule O₂ in each method, in our DFT code (2 atoms): 46 s on one H200.", "rough r²SCAN relaxations of a search, in our DFT code (168 atoms): 65 s on 8 vCPUs (AMD EPYC).", "single points in HSE06, DD-PBE0, HISS, with the search for lower states, in our DFT code (168 atoms): 54 s on one H200.", "HSE06 relaxation and single point, in our DFT code (168 atoms): 21 s on one H200.", "single points in r²SCAN, HSE06, DD-PBE0, HISS, with the search for lower states, in our DFT code (168 atoms): 129 s on one H200.", "single points in HSE06, with the search for lower states, in our DFT code (168 atoms): 40 s on one H200."]}